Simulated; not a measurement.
{"formula": "WMoGe4", "space_group": "P4/mmm", "property": "electric field gradients and quadrupole couplings", "method": {"name": "r²SCAN", "program": "dft", "known_error": "In our tests on 74 crystals, 83 quadrupole couplings of various elements lay typically 10% from the measured ones, and within 25% four times in five, though small ones can be far off."}, "notes": ["The gradients are for atoms at rest. Vzz is the tensor's principal value of largest size. A coupling is the size of eQVzz/h, for the isotope's tabulated quadrupole moment Q (Stone, IAEA, INDC(NDS)-0833, 2021). A site's number counts its element's sites in the structure's order.", "Spin–orbit coupling is left out, which can move the gradients at and beside W. In our tests it moved some heavy elements' by next to nothing, and Bi's in Bi₂Se₃ by over half.", "We haven't compared a gradient at W with measurement, so the known error doesn't cover it."], "caution": "Some of these results are doubtful; see the notes after them.", "structure": {"cell": {"a": 3.321, "c": 8.186}, "sites": [["W", "1a", 0, 0, 0], ["Mo", "1d", 0.5, 0.5, 0.5], ["Ge", "2g", 0, 0, 0.3384], ["Ge", "2h", 0.5, 0.5, 0.1625]], "relaxed_in": "r²SCAN", "starting_structure": "a guess, made by putting other elements into another crystal's structure, and relaxing or resizing it with learned potentials"}, "values": {"sites": {"W": {"Vzz_1e21_V_per_m2": -7.19, "asymmetry": 0.0}, "Mo": {"Vzz_1e21_V_per_m2": -2.76, "asymmetry": 0.0, "isotope": "95Mo", "quadrupole_coupling_size_MHz": 1.47, "highest_NQR_line_MHz": 0.441}, "Ge1": {"Vzz_1e21_V_per_m2": -0.83, "asymmetry": 0.0, "Vzz_axis": "along c (along its bonds to Ge and W)", "isotope": "73Ge", "quadrupole_coupling_size_MHz": 3.94, "highest_NQR_line_MHz": 0.656}, "Ge2": {"Vzz_1e21_V_per_m2": -0.14, "asymmetry": 0.0, "Vzz_axis": "along c (along its bonds to Ge and Mo)", "isotope": "73Ge", "quadrupole_coupling_size_MHz": 0.646, "highest_NQR_line_MHz": 0.108}}}, "ground_state": {"method": "r²SCAN", "program": "dft", "energy_above_hull_meV_per_atom": 86, "magnetic_order": "none"}, "notes_on_the_results": {"notes": ["At Ge2, a coarser mesh of k-points changes the gradient by 7%.", "By Löwdin's projections, Ge1's p orbital along the axis of Vzz holds 0.91 electrons, and the two across it 0.88 each on average; Ge2's p orbital along the axis of Vzz holds 0.91 electrons, and the two across it 0.90 each on average. These counts move charge from anions to cations, so they compare only between sites with like neighbours, and to about 0.03 electron. In our tests an imbalance of under 0.2 electron followed the gradient poorly.", "At W and Mo, a coarser mesh of k-points may change the gradient by up to a quarter, or by 0.04 × 10²¹ V/m² where it is small."]}, "run_times": {"this_property": ["r²SCAN single point with electric field gradients (6 atoms, 4,410 k-points): 10 s on 16 vCPUs (AMD EPYC).", "r²SCAN single point with electric field gradients (6 atoms, 2,000 k-points): 18 s on 4 vCPUs (AMD EPYC).", "r²SCAN single point (6 atoms, 968 k-points): 15 s on 4 vCPUs (AMD EPYC).", "Together these used 4.9 vCPU-minutes."]}}